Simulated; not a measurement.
{"formula": "Sc2PdCu2", "space_group": "P4/mbm", "property": "relaxed structure and formation energy", "method": {"name": "r²SCAN", "program": "dft", "known_error": "On alloys and other crystals with few anions or none in our tests, it missed measured formation enthalpies by 0.05 eV per atom and volumes by 1.5% on average. Its competing phases and elements may have used any of our builds. Put on one zero, their energies agreed within 0.13 meV per atom in nine of ten, but about one magnetic run in fifty ended in another state."}, "notes": ["A learned potential took the relaxation's first steps, and DFT finished it. No distortion of lower symmetry was looked for, except any that an order of spins or orbitals brings, so the crystal may be unstable against one.", "The hull is built from a list of measured and predicted phases of these elements, in the same method. Most of those were relaxed by a learned potential and then loosely by DFT, which in a few left the potential's cell as it was.", "In our tests the cohesive energies of 22 transition metals missed by 0.4 eV per atom on average, and a compound carries its elements' errors in proportion.", "The states at the Fermi level are averaged over about 0.1 eV.", "The formation energy is relative to hcp Sc (ferromagnetic in r²SCAN, unlike the real metal; the moments lower that metal by about 40 meV per Sc atom), fcc Pd (ferromagnetic in r²SCAN, unlike the real metal; the moments lower that metal by about 10 meV per Pd atom) and fcc Cu."], "values": {"formation_energy_eV_per_atom": -0.413, "energy_above_hull_meV_per_atom": 97, "cohesive_energy_eV_per_atom": 4.4, "band_gap_eV": 0.0, "states_at_fermi_level_per_eV_per_atom": 0.76, "unenhanced_sommerfeld_coefficient_mJ_per_K2_per_mol_of_atoms": 1.78, "density_g_per_cm3": 6.5, "volume_Å3_per_atom": 16.53, "magnetic_order": "none", "dimensions_of_bonding": 3, "is_polar": false, "nearest_neighbours_Å": {"Cu–Cu": 2.39, "Sc–Cu": 2.61, "Pd–Cu": 2.74}, "neighbours": {"Sc": "6 Cu (2 at 2.61 and 4 at 2.73 Å) and 4 Pd at 3.07 Å", "Pd": "4 Cu at 2.74 Å, 8 Sc at 3.07 Å and 2 Pd at 3.47 Å", "Cu": "1 Cu at 2.39 Å, 6 Sc (2 at 2.61 and 4 at 2.73 Å) and 2 Pd at 2.74 Å"}, "shortest_distances_of_other_pairs_Å": {"Sc–Sc": 3.47}, "lowest_mixture_of_other_formulas": [{"formula": "ScCu2", "space_group": "I4/mmm", "share_of_atoms": 0.6, "formation_energy_eV_per_atom": -0.245, "structure_is_from": "the Materials Project"}, {"formula": "ScPd", "space_group": "Pm-3m", "share_of_atoms": 0.4, "formation_energy_eV_per_atom": -0.908, "structure_is_from": "the Materials Project"}], "energy_above_that_mixture_meV_per_atom": 97}, "structure": {"cell": {"a": 6.899, "c": 3.473}, "sites": [["Sc", "4g", 0.1782, 0.6782, 0], ["Pd", "2b", 0, 0, 0.5], ["Cu", "4h", 0.3773, 0.8773, 0.5]], "relaxed_in": "r²SCAN", "before_relaxation": {"source": "a calculated one from the Alexandria database", "space_group": "P4/mbm", "cell": {"a": 6.922, "c": 3.542}, "sites": [["Sc", "4g", 0.1774, 0.6774, 0], ["Pd", "2b", 0, 0, 0.5], ["Cu", "4h", 0.3767, 0.8767, 0.5]]}}, "notes_on_the_results": {"notes": ["Another structure of this formula, one from Alexandria in space group I4/mmm, lies 86 meV per atom below the crystal. That structure has a formation energy of −0.499 eV per atom and 16.1 Å³ per atom, and is listed with 10 atoms in its primitive cell. On its own mesh of k-points, that structure's gap is zero in r²SCAN.", "No lower state came from starting with parallel or opposed spins."]}, "run_times": {"relaxation_and_ground_state": ["The learned potential PET-MAD, first guess at the structure, which DFT may not use (10 atoms): 8 s on 4 vCPUs (AMD EPYC).", "r²SCAN single point, 11 runs: from 11 s (10 atoms, 192 k-points, light settings) to 77 s (20 atoms, 96 k-points, spin-polarised, light settings) on 4 vCPUs (Intel Xeon), summing to 5.5 min.", "r²SCAN single point (20 atoms, 96 k-points, spin-polarised, light settings): 41 s on 16 vCPUs (Intel Xeon).", "r²SCAN relaxation (10 atoms, 224 k-points, 5 steps): 36 s on 4 vCPUs (Intel Xeon).", "r²SCAN relaxation (10 atoms, 500 k-points, 4 steps): 21 s on 16 vCPUs (Intel Xeon).", "r²SCAN single point with band energies (10 atoms, 252 k-points, bands at 148 k-points): 5 s on 16 vCPUs (AMD EPYC).", "Together these used 43 vCPU-minutes."]}}